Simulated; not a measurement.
{"formula": "KNbO3", "space_group": "Pm-3m", "property": "relaxed structure and ground state", "method": {"name": "PBE+D3", "program": "dft", "in_general": "The crystal is relaxed with density functional theory in a plane-wave PAW code, using PBE+D3, with spin. That is PBE, a GGA functional, with the D3(BJ) correction for dispersion forces. DFT starts from a learned potential's guess (PET-MAD or PET-OMat) where that lies near the starting structure, and from the starting structure too where the guess goes far. A few collinear magnetic orders are tried wherever a moment survives, and the relaxation keeps the starting symmetry unless such an order lowers it. All this is at 0 K, for perfectly ordered crystals, without zero-point energy, spin–orbit coupling or a Hubbard U."}, "structure": {"cell": {"a": 4.004}, "sites": [["K", "1a", 0, 0, 0], ["Nb", "1b", 0.5, 0.5, 0.5], ["O", "3c", 0, 0.5, 0.5]], "relaxed_in": "PBE+D3", "starting_structure": "a calculated one from the Materials Project", "before_relaxation": {"space_group": "Pm-3m", "cell": {"a": 4.09}, "sites": [["K", "1a", 0, 0, 0], ["Nb", "1b", 0.5, 0.5, 0.5], ["O", "3c", 0, 0.5, 0.5]]}}, "values": {"volume_Å3_per_atom": 12.84, "density_g_per_cm3": 4.66, "formation_energy_eV_per_atom": -2.574, "band_gap_eV": 1.56, "least_direct_gap_eV": 2.21, "magnetic_order": "none"}, "measured": ["Measured at an unlisted temperature, in space group Amm2: a = 3.971 Å, b = 5.697 Å and c = 5.720 Å (Katz and Megaw, Acta Crystallographica, 1967; COD 2310011). The relaxed volume is 0.8% smaller. The relaxed crystal is more symmetric than the measured one: its cell's shape differs by strains of up to 1.1%, and its atoms are displaced by up to 0.12 Å."], "notes_on_the_results": {"notes": ["Relaxed KNbO₃: space group Pm-3m, 5 atoms in the primitive cell, 12.84 Å³ per atom, 4.66 g/cm³", "Neighbours: K has 12 O at 2.83 Å [KO₁₂ cuboctahedron]. Nb has 6 O at 2.00 Å [NbO₆ octahedron]. O has 2 Nb at 2.00 Å (180° apart) and 4 K at 2.83 Å. The shortest K–Nb distance is 3.47 Å.", "Formation energy: −2.574 eV per atom, from bcc K (space group Im-3m), bcc Nb (space group Im-3m) and O₂ molecules.", "Magnetism: no moments survive from a start with parallel spins.", "Band gap (PBE+D3): 1.56 eV, indirect, from R to Γ. The least direct gap is 2.21 eV, at Γ."]}, "run_times": {"this_calculation": ["The learned potential PET-MAD, first guess at the structure, which DFT may not use (5 atoms): 11 s on 4 vCPUs (AMD EPYC).", "PBE+D3 single point, 2 runs (5 atoms): 2 s (128 k-points, spin-polarised) and 2 s (9×9×9 k-mesh) on 4 vCPUs (Intel Xeon).", "PBE+D3 relaxation (5 atoms, 128 k-points, 4 steps): 4 s on 4 vCPUs (Intel Xeon).", "PBE+D3 single point with band energies, 2 runs (5 atoms, 128 k-points): 1 s (bands at 45 k-points) and 1 s (bands at 4 k-points) on 4 vCPUs.", "s-dftd3, D3 dispersion energies at several volumes (5 atoms): 1 s on 4 vCPUs (AMD EPYC).", "Together these used 88 vCPU-seconds."]}}